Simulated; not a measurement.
{"formula": "GaAl7N8", "space_group": "Cm", "property": "a dopant's or impurity's charge states, levels and formation energy", "of": {"defect": "Ru on Al's site", "site": ["Al", "4b", 0.3348, 0.2494, 0.1681]}, "series": ["Guests on Al's site in GaAl7N8 (Cm)", "Ru on Al's site in different crystals"], "results": {"r²SCAN": {"method": {"name": "r²SCAN supercell at one k-point, searched from several starting structures in PBEsol, corrected for its size, and set against HSE06's band edges, with the energies of the states that are stable or nearly so from a larger supercell of 128 atoms", "program": "VASP 6.6.1 for the supercells and the alignment of the band edges, and our DFT code for the host's permittivities, gap in HSE06 and competing phases, with our own scripts for the search, the relaxations and the size correction", "known_error": "As it's run here, against 33 measured levels of 4d and 5d metals on a site (21 in Si or Ge), this method was 0.18 eV off on average, or 14% of the gap (35% at worst), and mostly too high, where guessing mid-gap is 26% off. Any that it didn't find in the gap (5) count as at its edge. That passed our mark. The tests of the method as it's run here weren't blind: the calculation, and our rules for which values count, were refined after results on those cases had been seen, though nothing was fitted to them. Formation energies were checked only for 8 interstitial 3d metals in Si, and were 0.43 eV (16%) from measured ones on average, and mostly too low.", "formation_energies": "They are VASP's, all lowered by 0.10 eV, which is our DFT code's difference from it on single points at a charge of +1, each with its own elements. That is because VASP's PAW files here are lighter."}, "values": {"host_band_gap_in_HSE06_eV": 5.23, "stable_charges": [3, 2, 1, 0, -1, -2], "transition_levels": [{"charges": "+3/+2", "above_valence_band_eV": 0.28, "below_conduction_band_eV": 4.95}, {"charges": "+2/+1", "above_valence_band_eV": 1.04, "below_conduction_band_eV": 4.19}, {"charges": "+1/0", "above_valence_band_eV": 2.88, "below_conduction_band_eV": 2.35}, {"charges": "0/-1", "above_valence_band_eV": 3.59, "below_conduction_band_eV": 1.64}, {"charges": "-1/-2", "above_valence_band_eV": 4.42, "below_conduction_band_eV": 0.8}], "formation_energy_with_fermi_level_at_valence_band_top_eV": {"+3": 1.2, "+2": 1.48, "+1": 2.52, "0": 5.4, "-1": 8.99, "-2": 13.42, "-3": 18.83}, "formation_energy_with_fermi_level_in_mid_gap_eV": 5.14, "growth_for_these_energies": {"favours_the_defect": "most", "chemical_potentials_from_elements_at_0_K_eV": {"Ru": -0.79, "Al": -2.23}, "in_equilibrium_with": ["N₂ gas at 1000 K and 1 bar", "solid RuGa₃ from the Materials Project", "solid GaN from the Materials Project", "solid AlN from the Materials Project"]}, "unpaired_electrons": {"+3": 2, "+2": 1, "+1": 0, "0": 1, "-1": null, "-2": 3}, "capture_of_a_carrier": {"charge_before": 0, "captures": "hole", "zero_phonon_line_eV": 2.88, "relaxation_energy_eV": 0.72, "mean_phonon_energy_meV": 78, "huang_rhys_factor": 9.2, "classical_barrier_to_nonradiative_capture_eV": 1.63, "emission_peak_if_radiative_eV": 2.16, "emission_width_at_300_K_eV": 0.58}}, "bader_charges": {"method": "Bader's partition of r²SCAN's density in our DFT code, on VASP's structures and spins, in units of e. They are usually much smaller than formal charges.", "by_the_cell's_charge": {"+3": {"guest": 1.65, "atom_that_it_replaces": 2.5, "nearest_neighbours": [{"element": "N", "count": 4, "mean_charge": -1.69, "in_the_perfect_crystal": -2.4}]}, "+2": {"guest": 1.47, "atom_that_it_replaces": 2.5, "nearest_neighbours": [{"element": "N", "count": 4, "mean_charge": -1.81, "in_the_perfect_crystal": -2.4}]}, "+1": {"guest": 1.26, "atom_that_it_replaces": 2.5, "nearest_neighbours": [{"element": "N", "count": 4, "mean_charge": -1.92, "in_the_perfect_crystal": -2.4}]}, "0": {"guest": 1.03, "atom_that_it_replaces": 2.5, "nearest_neighbours": [{"element": "N", "count": 4, "mean_charge": -2.04, "in_the_perfect_crystal": -2.4}]}, "−1": {"guest": 0.74, "atom_that_it_replaces": 2.5, "nearest_neighbours": [{"element": "N", "count": 4, "mean_charge": -2.15, "in_the_perfect_crystal": -2.4}]}, "−2": {"guest": 0.36, "atom_that_it_replaces": 2.5, "nearest_neighbours": [{"element": "N", "count": 4, "mean_charge": -2.23, "in_the_perfect_crystal": -2.4}]}}}, "second_code": {"method": "Our DFT code repeated the stable states in r²SCAN as single points on VASP's structures and spins, with its own PAW files and its own energies of the elements. It then searched each for a lower electronic state, with the spin free and the atoms held. The structures, the band edges, any change in a larger supercell and any hydrogen-like estimate are taken from the first calculation, so those aren't checked.", "levels_above_valence_band": {"(+3/+2)": {"VASP_eV": 0.28, "dft_eV": 0.33, "difference_as_percent_of_the_gap": 0.9}, "(+2/+1)": {"VASP_eV": 1.04, "dft_eV": 1.09, "difference_as_percent_of_the_gap": 1.0}, "(+1/0)": {"VASP_eV": 2.88, "dft_eV": 2.9, "difference_as_percent_of_the_gap": 0.3}, "(0/−1)": {"VASP_eV": 3.59, "dft_eV": 3.58, "difference_as_percent_of_the_gap": -0.1}, "(−1/−2)": {"VASP_eV": 4.42, "dft_eV": 4.39, "difference_as_percent_of_the_gap": -0.6}}, "formation_energy_from_the_elements_in_mid_gap": {"VASP_eV": 6.67, "dft_eV": 6.58, "difference_as_percent": -1.5}, "search_by_charge": {"+3": "It found no state more than 0.05 eV lower.", "+2": "It found no state more than 0.05 eV lower.", "+1": "It found no state more than 0.05 eV lower.", "0": "It found no state more than 0.05 eV lower.", "−1": "It found no state more than 0.05 eV lower.", "−2": "It found no state more than 0.05 eV lower."}}, "g0w0": {"method": "Our DFT code ran G₀W₀ from r²SCAN, without spin–orbit coupling, on the host's own cell, with a k-mesh of 3×3×3, and on the defect's closed shells, with the supercell's 64 sites and one k-point. A closed shell's quasiparticle gives the level with the atoms held, and our own code corrects that for the cell's size, taking its charge as a point. VASP's energy of the relaxation that follows is added where an electron leaves, and subtracted where one arrives. A level that takes several electrons at once is the mean of its steps. These levels weren't converged in the cell's size or checked against measurements, and a d or f level can depend strongly on the functional from which G₀W₀ starts.", "host's_gap_eV": 5.96, "levels": {"(+2/+1)": {"r²SCAN's_level_as_percent_of_HSE06's_gap": 20, "G₀W₀'s_level_above_its_valence_band_eV": 1.24, "as_percent_of_its_gap": 21, "steps": [{"from_charge": 1, "to_charge": 2, "G₀W₀'s_level_with_the_atoms_held_eV": 0.72, "r²SCAN's_relaxation_energy_eV": 0.51, "change_in_a_larger_supercell_eV": 0.02}]}, "(+1/0)": {"r²SCAN's_level_as_percent_of_HSE06's_gap": 55, "G₀W₀'s_level_above_its_valence_band_eV": 3.07, "as_percent_of_its_gap": 52, "steps": [{"from_charge": 1, "to_charge": 0, "G₀W₀'s_level_with_the_atoms_held_eV": 3.69, "r²SCAN's_relaxation_energy_eV": 0.66, "change_in_a_larger_supercell_eV": 0.03}]}}}}, "HSE06": {"method": {"name": "HSE06 supercell at one k-point, with the atoms relaxed from where r²SCAN left them after a search in PBEsol, and also from where the other hybrid did, and corrected for its size, with r²SCAN's changes of energy in a larger supercell of 128 atoms", "program": "Our DFT code, after the semilocal runs in VASP 6.6.1, with our own scripts for the search, the relaxations and the size correction", "known_error": "As it's run here, against 33 measured levels of 4d and 5d metals on a site (21 in Si or Ge), this method was 0.12 eV off on average, or 10% of the gap (32% at worst), and mostly too high, where guessing mid-gap is 26% off. Any that it didn't find in the gap (6) count as at its edge. That passed our mark. The tests of the method as it's run here weren't blind: the calculation, and our rules for which values count, were refined after results on those cases had been seen, though nothing was fitted to them."}, "values": {"host_band_gap_eV": 5.23, "stable_charges": [2, 1, 0, -1, -2], "transition_levels": [{"charges": "+2/+1", "above_valence_band_eV": 0.78, "below_conduction_band_eV": 4.45}, {"charges": "+1/0", "above_valence_band_eV": 2.72, "below_conduction_band_eV": 2.51}, {"charges": "0/-1", "above_valence_band_eV": 3.39, "below_conduction_band_eV": 1.84}, {"charges": "-1/-2", "above_valence_band_eV": 4.33, "below_conduction_band_eV": 0.9}], "capture_of_a_carrier": {"charge_before": 0, "captures": "hole", "zero_phonon_line_eV": 2.72, "relaxation_energy_eV": 0.73, "mean_phonon_energy_meV": 81, "huang_rhys_factor": 9.0, "classical_barrier_to_nonradiative_capture_eV": 1.36, "emission_peak_if_radiative_eV": 1.99, "emission_width_at_300_K_eV": 0.6}}}, "DD-RSH-CAM": {"method": {"name": "DD-RSH-CAM supercell at one k-point, with the atoms relaxed from where r²SCAN left them after a search in PBEsol, and corrected for its size, with r²SCAN's changes of energy in a larger supercell of 128 atoms", "program": "Our DFT code, after the semilocal runs in VASP 6.6.1, with our own scripts for the search, the relaxations and the size correction", "known_error": "As it's run here, against 31 measured levels of 4d and 5d metals on a site (21 in Si or Ge), this method was 0.17 eV off on average, or 13% of the gap (32% at worst), and mostly too high, where guessing mid-gap is 25% off. Any that it didn't find in the gap (6) count as at its edge. That passed our mark. It gave no value for 2 more. The tests of the method as it's run here weren't blind: the calculation, and our rules for which values count, were refined after results on those cases had been seen, though nothing was fitted to them."}, "values": {"host_band_gap_eV": 5.99, "stable_charges": [3, 2, 1, 0, -1, -2], "transition_levels": [{"charges": "+3/+2", "above_valence_band_eV": 0.37, "below_conduction_band_eV": 5.62}, {"charges": "+2/+1", "above_valence_band_eV": 1.17, "below_conduction_band_eV": 4.82}, {"charges": "+1/0", "above_valence_band_eV": 3.15, "below_conduction_band_eV": 2.84}, {"charges": "0/-1", "above_valence_band_eV": 3.61, "below_conduction_band_eV": 2.38}, {"charges": "-1/-2", "above_valence_band_eV": 4.99, "below_conduction_band_eV": 0.99}], "capture_of_a_carrier": {"charge_before": 0, "captures": "hole", "zero_phonon_line_eV": 3.15, "relaxation_energy_eV": 0.79, "mean_phonon_energy_meV": 82, "huang_rhys_factor": 9.6, "classical_barrier_to_nonradiative_capture_eV": 1.77, "emission_peak_if_radiative_eV": 2.36, "emission_width_at_300_K_eV": 0.62}}}}, "formation_energy_from_the_elements_in_mid_gap": {"about": "The guest comes from its element at 0 K, and any atom that it replaces returns to its own, so no compound limits their chemical potentials. The Fermi level is in the middle of HSE06's gap, and each method has its own lowest charge there. The elements have r²SCAN's structures and magnetic orders in each method, but for weak moments and moves worth under 0.05 eV, and any change that r²SCAN found in a larger supercell is added in each. Unless it's noted otherwise, the r²SCAN and rev-vdW-DF2 values are VASP's, shifted by our DFT code's difference from it on single points in r²SCAN. The HSE06 value comes from the same code and supercells as its levels, with no dispersion forces. The rev-vdW-DF2 value comes from single points in VASP on r²SCAN's structures and spins, at each charge within 0.5 eV of the lowest in r²SCAN. HSE06's and rev-vdW-DF2's formation energies haven't been checked against measurements. HSE06's value rests on elemental Ru, and a hybrid is poorly suited to a metal with partly filled d bands.", "r²SCAN": {"program": "VASP, shifted towards our DFT code", "charge": 1, "energy_eV": 6.58}, "HSE06": {"program": "our DFT code", "charge": 1, "energy_eV": 6.26, "by_charge_with_fermi_level_at_valence_band_top_eV": {"+2": 2.86, "+1": 3.64, "0": 6.36, "−1": 9.75, "−2": 14.07}}, "rev-vdW-DF2": {"program": "VASP, shifted towards our DFT code", "charge": 1, "energy_eV": 6.62}, "agreement": {"on_the_sign": "they agree", "spread_eV": 0.36, "spread_as_percent_of_the_mean_size": 6}}, "explaining_quantities": {"about": "These are for the first supercell, and the charges that came out stable, except those whose energy is only an estimate. Each functional relaxes from the last one's structure, and stops once it's predicted to gain under 8 meV more (16 in r²SCAN, after its first step), so distances may be a few hundredths of an Å off its own minimum, or still the last one's. One k-point can split bonds that should be equal, by as much as 6% for a soft centre in a narrow gap, and so a splitting of that size doesn't show a real distortion. A guest's move off its site may be false too. Orbitals are Kohn–Sham ones at the supercell's one k-point, which misses the band edges, and count from that functional's own valence-band top with no correction for the cell's charge, so they aren't transition levels. The nearest atoms needn't all be bonded.", "host_band_edges_on_r²SCAN's_structure_with_the_mean_potentials_aligned": {"r²SCAN": {"valence_band_top_eV": 0.0, "conduction_band_bottom_eV": 4.48}, "HSE06": {"valence_band_top_eV": -0.63, "conduction_band_bottom_eV": 4.59}}, "host_static_permittivity_in_r²SCAN_principal_values": [8.0, 8.0, 9.3], "r²SCAN": {"moments_and_shares": "within VASP's atomic spheres", "nearest_atoms_of_the_replaced_atom_Å": {"N": [1.89, 1.89, 1.89, 1.89]}, "by_charge": {"+3": {"nearest_atoms_Å": {"N": [1.87, 1.88, 1.88, 1.89]}, "guest_off_its_site_Å": 0.06, "largest_move_of_a_host_atom_Å": 0.12, "the_cell's_moment_μB": 2, "moment_on_the_guest_μB": 1.12, "highest_filled_orbital": {"eV": -0.29, "percent_on_the_guest": 27}, "lowest_empty_orbital": {"eV": 0.7, "percent_on_the_guest": 62}}, "+2": {"nearest_atoms_Å": {"N": [1.88, 1.93, 1.93, 1.98]}, "guest_off_its_site_Å": 0.12, "largest_move_of_a_host_atom_Å": 0.1, "the_cell's_moment_μB": 1, "moment_on_the_guest_μB": 0.65, "highest_filled_orbital": {"eV": 0.65, "percent_on_the_guest": 65}, "lowest_empty_orbital": {"eV": 1.05, "percent_on_the_guest": 67}}, "+1": {"nearest_atoms_Å": {"N": [1.95, 1.96, 1.96, 2.05]}, "guest_off_its_site_Å": 0.15, "largest_move_of_a_host_atom_Å": 0.11, "the_cell's_moment_μB": 0, "highest_filled_orbital": {"eV": 1.08, "percent_on_the_guest": 70}, "lowest_empty_orbital": {"eV": 2.63, "percent_on_the_guest": 68}}, "0": {"nearest_atoms_Å": {"N": [2.04, 2.04, 2.05, 2.11]}, "guest_off_its_site_Å": 0.22, "largest_move_of_a_host_atom_Å": 0.27, "the_cell's_moment_μB": 1, "moment_on_the_guest_μB": 0.68, "highest_filled_orbital": {"eV": 2.19, "percent_on_the_guest": 67}, "lowest_empty_orbital": {"eV": 2.95, "percent_on_the_guest": 70}}, "-1": {"is_settled": false, "nearest_atoms_Å": {"N": [2.11, 2.12, 2.13, 2.17]}, "guest_off_its_site_Å": 0.21, "largest_move_of_a_host_atom_Å": 0.32, "the_cell's_moment_μB": 2, "moment_on_the_guest_μB": 1.43, "highest_filled_orbital": {"eV": 2.56, "percent_on_the_guest": 69}, "lowest_empty_orbital": {"percent_on_the_guest": 70}}, "-2": {"nearest_atoms_Å": {"N": [2.16, 2.21, 2.24, 2.25]}, "guest_off_its_site_Å": 0.3, "largest_move_of_a_host_atom_Å": 0.54, "the_cell's_moment_μB": 3, "moment_on_the_guest_μB": 2.15, "highest_filled_orbital": {"eV": 2.86, "percent_on_the_guest": 87}, "lowest_empty_orbital": {"eV": 4.33, "percent_on_the_guest": 76}}}}, "HSE06": {"moments_and_shares": "Hirshfeld's and Voronoi's, in our DFT code", "nearest_atoms_of_the_replaced_atom_Å": {"N": [1.89, 1.9, 1.9, 1.9]}, "by_charge": {"+2": {"nearest_atoms_Å": {"N": [1.85, 1.9, 1.9, 1.95]}, "guest_off_its_site_Å": 0.11, "largest_move_of_a_host_atom_Å": 0.09, "the_cell's_moment_μB": 1, "moment_on_the_guest_μB": 0.65, "highest_filled_orbital": {"eV": 0.39, "percent_on_the_guest": 43}, "lowest_empty_orbital": {"eV": 2.09, "percent_on_the_guest": 55}}, "+1": {"nearest_atoms_Å": {"N": [1.93, 1.93, 1.93, 2.02]}, "guest_off_its_site_Å": 0.14, "largest_move_of_a_host_atom_Å": 0.08, "the_cell's_moment_μB": 0, "highest_filled_orbital": {"eV": 0.83, "percent_on_the_guest": 50}, "lowest_empty_orbital": {"eV": 3.72, "percent_on_the_guest": 47}}, "0": {"nearest_atoms_Å": {"N": [2.01, 2.02, 2.02, 2.08]}, "guest_off_its_site_Å": 0.2, "largest_move_of_a_host_atom_Å": 0.24, "the_cell's_moment_μB": 1, "moment_on_the_guest_μB": 0.68, "highest_filled_orbital": {"eV": 2.12, "percent_on_the_guest": 47}, "lowest_empty_orbital": {"eV": 3.99, "percent_on_the_guest": 50}}, "-1": {"nearest_atoms_Å": {"N": [2.09, 2.1, 2.11, 2.15]}, "guest_off_its_site_Å": 0.18, "largest_move_of_a_host_atom_Å": 0.29, "the_cell's_moment_μB": 2, "moment_on_the_guest_μB": 1.41, "highest_filled_orbital": {"eV": 2.47, "percent_on_the_guest": 49}, "lowest_empty_orbital": {"eV": 4.67, "percent_on_the_guest": 53}}, "-2": {"nearest_atoms_Å": {"N": [2.17, 2.21, 2.21, 2.22]}, "guest_off_its_site_Å": 0.23, "largest_move_of_a_host_atom_Å": 0.49, "the_cell's_moment_μB": 3, "moment_on_the_guest_μB": 2.16, "highest_filled_orbital": {"eV": 2.71, "percent_on_the_guest": 74}, "lowest_empty_orbital": {"eV": 5.56, "percent_on_the_guest": 49}}}}, "DD-RSH-CAM": {"moments_and_shares": "Hirshfeld's and Voronoi's, in our DFT code", "nearest_atoms_of_the_replaced_atom_Å": {"N": [1.89, 1.89, 1.9, 1.9]}, "by_charge": {"+3": {"nearest_atoms_Å": {"N": [1.83, 1.84, 1.85, 1.85]}, "guest_off_its_site_Å": 0.05, "largest_move_of_a_host_atom_Å": 0.12, "the_cell's_moment_μB": 2, "moment_on_the_guest_μB": 1.24, "highest_filled_orbital": {"eV": -0.39, "percent_on_the_guest": 2}, "lowest_empty_orbital": {"eV": 2.75, "percent_on_the_guest": 51}}, "+2": {"nearest_atoms_Å": {"N": [1.85, 1.9, 1.9, 1.94]}, "guest_off_its_site_Å": 0.1, "largest_move_of_a_host_atom_Å": 0.09, "the_cell's_moment_μB": 1, "moment_on_the_guest_μB": 0.71, "highest_filled_orbital": {"eV": 0.19, "percent_on_the_guest": 37}, "lowest_empty_orbital": {"eV": 3.23, "percent_on_the_guest": 56}}, "+1": {"nearest_atoms_Å": {"N": [1.92, 1.93, 1.93, 2.0]}, "guest_off_its_site_Å": 0.11, "largest_move_of_a_host_atom_Å": 0.07, "the_cell's_moment_μB": 0, "highest_filled_orbital": {"eV": 0.55, "percent_on_the_guest": 43}, "lowest_empty_orbital": {"eV": 4.78, "percent_on_the_guest": 47}}, "0": {"nearest_atoms_Å": {"N": [2.01, 2.02, 2.04, 2.06]}, "guest_off_its_site_Å": 0.17, "largest_move_of_a_host_atom_Å": 0.24, "the_cell's_moment_μB": 1, "moment_on_the_guest_μB": 0.72, "highest_filled_orbital": {"eV": 1.91, "percent_on_the_guest": 43}, "lowest_empty_orbital": {"eV": 5.05, "percent_on_the_guest": 50}}, "-1": {"nearest_atoms_Å": {"N": [2.14, 2.14, 2.15, 2.15]}, "guest_off_its_site_Å": 0.07, "largest_move_of_a_host_atom_Å": 0.29, "the_cell's_moment_μB": 4, "moment_on_the_guest_μB": 3.03, "highest_filled_orbital": {"eV": 1.89, "percent_on_the_guest": 70}, "lowest_empty_orbital": {"eV": 5.68, "percent_on_the_guest": 70}}, "-2": {"nearest_atoms_Å": {"N": [2.21, 2.23, 2.23, 2.23]}, "guest_off_its_site_Å": 0.2, "largest_move_of_a_host_atom_Å": 0.5, "the_cell's_moment_μB": 3, "moment_on_the_guest_μB": 2.31, "highest_filled_orbital": {"eV": 2.65, "percent_on_the_guest": 75}, "lowest_empty_orbital": {"eV": 6.82, "percent_on_the_guest": 36}}}}}, "structure": {"host": {"relaxed_in": "r²SCAN", "relaxed_by": "our DFT code", "cell": {"a": 10.019, "b": 6.231, "c": 7.364, "beta": 132.87}, "sites": [["Ga", "2a", 0, 0, 0], ["Al", "2a", 0.0854, 0, 0.6667], ["Al", "2a", 0.5012, 0, 0.0005], ["Al", "2a", 0.5827, 0, 0.666], ["Al", "4b", 0.2511, 0.2502, 0.5008], ["Al", "4b", 0.3348, 0.2494, 0.1681], ["N", "2a", 0.3109, 0, 0.0007], ["N", "2a", 0.3929, 0, 0.6667], ["N", "2a", 0.8052, 0, 1], ["N", "2a", 0.8928, 0, 0.6602], ["N", "4b", 0.0613, 0.2506, 0.5008], ["N", "4b", 0.1471, 0.2548, 0.1709]], "starting_structure": "an ordered model of a disordered alloy, made by putting other elements into a structure from the Materials Project or the Crystallography Open Database and relaxing it with the learned potential PET-OMat"}, "defect_in_r²SCAN": {"supercell_vectors_Å": [[-5.009, -6.231, -5.396], [5.009, -6.231, 5.396], [-5.01, -6.231, 5.398]], "the_16_nearest_atoms_from_the_guest_by_charge_Å": {"+3": [["N", 0.48, 1.56, -0.9], ["N", 0.54, 0.0, 1.8], ["N", 0.53, -1.56, -0.91], ["N", -1.89, 0.03, 0.02], ["N", 3.03, -0.02, 0.01], ["Al", 2.54, 0.0, 1.81], ["Al", 2.55, -1.57, -0.92], ["Ga", 2.55, 1.58, -0.92], ["Al", -0.11, -1.64, 2.74], ["Al", -0.09, -3.19, 0.04], ["Al", -0.08, 1.64, 2.74], ["Al", -2.59, 1.63, -0.94], ["Al", -0.08, -1.56, -2.8], ["Al", -2.59, 0.0, 1.88], ["Al", -0.11, 1.56, -2.8], ["Al", -0.09, 3.2, 0.05]], "+2": [["N", 0.42, 1.59, -0.92], ["N", 0.51, -1.64, -0.89], ["N", 0.51, -0.05, 1.86], ["N", -1.97, 0.0, 0.04], ["N", 2.96, -0.05, 0.03], ["Ga", 2.47, 1.56, -0.9], ["Al", 2.46, -0.03, 1.84], ["Al", 2.47, -1.61, -0.9], ["Al", -0.16, 1.54, -2.77], ["Al", -0.15, 3.17, 0.06], ["Al", -0.13, -1.59, -2.75], ["Al", -0.13, 1.58, 2.75], ["Al", -2.63, 1.57, -0.91], ["Al", -0.16, -1.64, 2.75], ["Al", -0.15, -3.2, 0.05], ["Al", -2.63, -0.02, 1.86]], "+1": [["N", 0.41, 1.65, -0.96], ["N", 0.47, -1.65, -0.96], ["N", 0.48, 0.0, 1.9], ["N", -2.05, 0.04, 0.01], ["N", 2.89, -0.02, 0.01], ["Al", 2.4, 0.01, 1.83], ["Al", 2.4, -1.58, -0.93], ["Ga", 2.38, 1.61, -0.93], ["Al", -0.19, -1.59, 2.72], ["Al", -0.18, -3.16, 0.02], ["Al", -0.17, 1.6, 2.73], ["Al", -0.17, -1.56, -2.76], ["Al", -0.18, 3.18, 0.02], ["Al", -0.19, 1.57, -2.76], ["Al", -2.66, 0.01, 1.81], ["Al", -2.66, 1.58, -0.92]], "0": [["N", 0.36, 1.68, -1.1], ["N", 0.44, 0.0, 1.99], ["N", 0.42, -1.68, -1.09], ["N", -2.11, 0.04, -0.04], ["N", 2.81, -0.03, -0.04], ["Al", 2.31, 0.0, 1.79], ["Ga", 2.29, 1.6, -1.02], ["Al", 2.31, -1.58, -1.01], ["Al", -0.25, -1.59, 2.68], ["Al", -0.22, 1.59, 2.68], ["Al", -0.23, -3.13, -0.08], ["Al", -0.23, 3.14, -0.07], ["Al", -2.71, 0.01, 1.73], ["Al", -0.22, -1.56, -2.83], ["Al", -0.24, 1.57, -2.84], ["Al", -2.7, 1.56, -0.98]], "-1, not settled": [["N", 0.37, 1.76, -1.1], ["N", 0.46, -0.04, 2.07], ["N", -2.13, 0.02, -0.02], ["N", 0.45, -1.82, -1.08], ["N", 2.81, -0.05, -0.02], ["Al", 2.29, -0.03, 1.82], ["Ga", 2.27, 1.58, -0.98], ["Al", 2.29, -1.62, -0.97], ["Al", -0.2, 1.55, 2.69], ["Al", -0.22, 3.12, -0.04], ["Al", -0.23, -1.61, 2.69], ["Al", -0.21, -3.16, -0.04], ["Al", -0.23, 1.55, -2.8], ["Al", -0.2, -1.61, -2.78], ["Al", -2.7, -0.02, 1.76], ["Al", -2.69, 1.53, -0.95]], "-2": [["N", -2.15, 0.17, 0.0], ["N", 1.02, -1.65, -1.06], ["N", 1.0, 0.11, 1.99], ["N", 0.9, 1.8, -1.01], ["Ga", -2.22, -1.46, -0.93], ["Al", -2.26, 0.11, 1.81], ["Al", 0.28, -2.97, -0.02], ["Al", -2.27, 1.7, -0.95], ["Al", 0.27, -1.43, 2.65], ["Al", 0.31, -1.46, -2.73], ["Al", 0.3, 1.65, 2.68], ["Al", 0.27, 1.66, -2.72], ["Al", 0.28, 3.2, -0.02], ["Al", 2.84, -1.46, -0.93], ["Al", 2.82, 0.1, 1.78], ["Ga", 2.78, 1.64, -0.92]]}}}, "notes": {"on all the methods": ["Charges from +3 to −5 were calculated, in a supercell of 64 atoms whose images lie 9.6 Å apart. There, at one mean-value k-point, away from Γ, VASP relaxed 224 defect structures with PBEsol, and then, with r²SCAN, the best at each charge that the defect held. A relaxation stops, often at its first step in the second functional, once it is predicted to gain under 4 meV more in the first or 8 meV in the second (16 after its first step), and that gain is counted. One that runs out of steps may have up to 50 meV left. The size correction (after Kumagai and Oba) uses a static permittivity of 8.0 to 9.3 by axis. Of the structures in PBEsol, 36 began from random distortions on the reported site, at charges of +3, +2, +1, 0, −1, −2 and −3. Where PBEsol left other forms near the best there, the lowest few were relaxed in r²SCAN too. Last, six in PBEsol began from the best structure of a nearby charge. That stage found no clearly lower state that is counted. Each of three sites of Al had its own search through the charges. The numbers here are for the site Al5, on which the defect costs least in r²SCAN, to within 0.05 eV, at a charge of 0. Of the five sites that Al has, only three were calculated. Its best at −5 was so far from stable in PBEsol that it was taken no further.", "The levels on the other sites are only for information, and are from r²SCAN's energies in the first supercell, counted from HSE06's valence-band top.", "Only the nearest neighbours are listed, so longer bonds may be left out.", "An element's sites are numbered in the order in which the structure lists them.", "Every value leaves out spin–orbit coupling, which in r²SCAN hardly changes the host's gap.", "The host was relaxed with its symmetry kept. On a coarser k-mesh that both codes took, VASP's gap with the supercell's PAW files differs from our DFT code's in HSE06 by −0.008 eV (−0.2%), and in DD-RSH-CAM by −0.045 eV (−0.7%). The conduction-band bottom is set by our DFT code's gap, so depths below it from VASP's cells would change by as much against VASP's own.", "DD-RSH-CAM's share of exact exchange comes from the electronic permittivity in r²SCAN, and wasn't made self-consistent. Fitted to the screening in the random-phase approximation on r²SCAN's bands, its inverse range is 1.44 Å⁻¹.", "The search can still miss a lower structure. In 91 settled defects of a random sample, twelve further random starting structures at each charge that they held lowered the least energy at some Fermi level by over 0.1 eV in 11, in r²SCAN's first supercell. The median of those falls was 0.4 eV (17% of the gap), and the largest 1.9 eV. Counting unstable charges too, 27 of 424 states fell by over 0.1 eV. This record's values include no such further random structures.", "To scale any error here, 0.1 eV is 1.9% of this crystal's gap in HSE06. The tests and other runs of ours that the methods' notes cite mostly used earlier builds of the programs."], "on r²SCAN": ["Aligned by the mean electrostatic potential, HSE06's valence-band top lies 0.63 eV below r²SCAN's, and its conduction-band bottom 0.11 eV above r²SCAN's, whose gap is 4.48 eV with the supercell's settings. Unless it is said below, a deep level stays put while those edges move, so its depth changes by that edge's shift.", "With r²SCAN, VASP also relaxed the states that are stable or nearly so in a larger supercell, of 128 atoms whose images lie 11.8 Å apart, and corrected them likewise. That changed their energies by −0.06 eV at +3, +0.01 eV at +2, +0.03 eV at +1, +0.06 eV at 0, +0.04 eV at −1, +0.14 eV at −2 and +0.28 eV at −3. The results include those changes, while the structures and the relaxation that follows a capture are the first cell's. Any other charge takes the change of the nearest one that was repeated. Counting from the valence-band top, the first cell alone gave (+3/+2) at 0.21 eV; (+2/+1) at 1.02 eV; (+1/0) at 2.85 eV; (0/−1) at 3.61 eV; (−1/−2) at 4.33 eV.", "At a charge of −1, with two unpaired electrons and 84% of the atoms' spin on one Ru, it has 4 N at 2.11 to 2.17 Å, where Al had 4 N at 1.89 Å. At a charge of −2, with three unpaired electrons and 86% of the atoms' spin on one Ru, it has 4 N at 2.16 to 2.25 Å, where Al had 4 N at 1.89 Å, and lies 0.3 Å off the site. At a charge of 0, with one unpaired electron and 80% of the atoms' spin on one Ru, it has 4 N at 2.04 to 2.11 Å, where Al had 4 N at 1.89 Å. At a charge of +1, it has 4 N at 1.95 to 2.05 Å, where Al had 4 N at 1.89 Å. At a charge of +2, with one unpaired electron and 72% of the atoms' spin on one Ru, it has 4 N at 1.88 to 1.98 Å, where Al had 4 N at 1.89 Å.", "These energies put the crystal 2 meV per atom above its competing phases of other formulas, which is within the functional's error, so it is taken as level with them, which narrows the chemical potentials' range or fixes them.", "At a charge of 0 the defect can capture a hole from the valence-band top, which frees 2.88 eV. The atoms then move, by 1.3 amu^½ Å in mass-weighted distance, and give 0.72 eV to phonons, so the emission peaks at 2.16 eV. Of that relaxation, 0.22 eV is the correction for the cell's size, mostly for the ions' polarisation beyond it. The motion and its forces are only those within the cell. By the forces that set off that motion, the phonons' mean energy is 78 meV, and so the Huang–Rhys factor is 9.2. That makes the band 0.56 eV wide at half its height in the cold, and 0.58 eV at 300 K. The two states' parabolas cross 1.6 eV up, which is the classical barrier to capture without light. Any error in HSE06's gap passes into these energies. Stiff modes rule the phonons' mean energy, so the Huang–Rhys factor is a lower bound. This isn't the light of a transition within Ru's own d or f shells, which wasn't calculated. In our tests of an earlier version of this method in GaN, emission peaks were 0.15 to 0.9 eV too low, or 4 to 26% of its gap.", "Where Ru has a partly filled d or f shell, its levels are less sure, since r²SCAN misplaces such a shell. The spin isn't settled, since in the first supercell, with four unpaired electrons the charge of −1 lies only about 0.06 eV higher than with two. That near the valence-band top, and at so high a charge, (+3/+2) may not lie in the gap at all, given the error of the correction for the cell's size.", "With the Fermi level at the valence-band top, the formation energy is 24.91 eV at a charge of −4. By these runs that charge is never stable, and in a larger cell the defect may not keep it.", "N₂ is taken as no richer than at 1000 K and 1 bar, and all else is at 0 K.", "The size correction reaches 2.6 eV in the first supercell, so the energy at a charge of +3 and −3 is less sure. The level (+3/+2) lies inside r²SCAN's own valence band, and would leave the gap if it moved with that edge to HSE06's. Its structure at a charge of +3 isn't described here, and may differ by bonds that are broken or made. HSE06 often makes so wide a gap too narrow, by a few tenths of an eV or, in the widest, by over 2 eV, so levels may lie further from one edge or both than is given, and one just inside the true gap may be missed. The edges' error also passes into the formation energies of charged states, and of those with a shallow or localised carrier.", "The chemical potentials rest on energies at 0 K in r²SCAN, by our DFT code, of the elements, the host and any competing phases, each relaxed within its symmetry and searched for lower magnetic states in small cells. Those phases were picked from lists of known and predicted crystals by earlier calculations and learned potentials' estimates, so one may have been missed. Unmeasured cells that seem to be only the host with a little of the guest weren't counted."], "on HSE06": ["Our DFT code then relaxed the perfect cell and ten of the defect's structures in HSE06, on the same lattice. The perfect cell's atoms moved by up to 0.01 Å, which gained 0.01 eV, and the defect's structures were given the same moves beforehand. The valence-band top and the gap of 5.23 eV are HSE06's by our DFT code for the crystal's own cell, whose atoms were relaxed likewise, but on a k-mesh and with its symmetry kept. That hardly changed the gap.", "At each structure's end our DFT code searched for a lower electronic state, with the net spin free. The atoms were held in that search, so it can miss a state that is lower only once they have moved. For the states that count it found none more than 0.03 eV lower.", "At a charge of −1 the defect was also relaxed from the structure and spin that it has in DD-RSH-CAM, which gave no clearly lower state that it holds tightly.", "With r²SCAN, VASP also relaxed the states that are stable or nearly so in a larger supercell, of 128 atoms whose images lie 11.8 Å apart, and corrected them likewise. That changed their energies by −0.06 eV at +3, +0.01 eV at +2, +0.03 eV at +1, +0.06 eV at 0, +0.04 eV at −1, +0.14 eV at −2 and +0.28 eV at −3. HSE06 wasn't run in that cell, and its energies at those charges are given the same changes. Any other charge takes the change of the nearest one that was repeated.", "As the Fermi level rises through the gap, the defect's charge goes from +2 to +1, then 0, then −1, then −2. (+2/+1) lies 0.78 eV above the valence-band top and 4.45 eV below the conduction-band bottom. (+1/0) lies 2.72 eV above the valence-band top and 2.51 eV below the conduction-band bottom. (0/−1) lies 3.39 eV above the valence-band top and 1.84 eV below the conduction-band bottom. (−1/−2) lies 4.33 eV above the valence-band top and 0.90 eV below the conduction-band bottom.", "Counting from the valence-band top, the study from r²SCAN's energies, in the same gap, has (+3/+2) at 0.28 eV; (+2/+1) at 1.04 eV; (+1/0) at 2.88 eV; (0/−1) at 3.59 eV; (−1/−2) at 4.42 eV.", "At a charge of −1, with two unpaired electrons and 71% of the atoms' spin on one Ru, it has 4 N at 2.09 to 2.15 Å, where Al had 4 N at 1.89 Å. At a charge of 0, with one unpaired electron and 67% of the atoms' spin on one Ru, it has 4 N at 2.01 to 2.08 Å, where Al had 4 N at 1.89 Å. At a charge of −2, with three unpaired electrons and 72% of the atoms' spin on one Ru, it has 4 N at 2.17 to 2.22 Å, where Al had 4 N at 1.89 Å. At a charge of +1, it has 4 N at 1.93 to 2.02 Å, where Al had 4 N at 1.89 Å. At a charge of +2, with one unpaired electron and 64% of the atoms' spin on one Ru, it has 4 N at 1.85 to 1.95 Å, where Al had 4 N at 1.89 Å.", "The defect's own relaxation in HSE06 gained 0.07 eV at +3, 0.06 eV at +2, 0.05 eV at +1, 0.04 eV at 0, 0.03 eV at −1, 0.04 eV at −2, 0.03 eV at −3 and 0.03 eV at −4.", "At a charge of 0 the defect can capture a hole from the valence-band top, which frees 2.72 eV. The atoms then move, by 1.3 amu^½ Å in mass-weighted distance, and give 0.73 eV to phonons, so the emission peaks at 1.99 eV. Of that relaxation, 0.23 eV is the correction for the cell's size, mostly for the ions' polarisation beyond it. The motion and its forces are only those within the cell. By the forces that set off that motion, the phonons' mean energy is 81 meV, and so the Huang–Rhys factor is 9.0. That makes the band 0.57 eV wide at half its height in the cold, and 0.60 eV at 300 K. The two states' parabolas cross 1.4 eV up, which is the classical barrier to capture without light. Any error in HSE06's gap passes into these energies. Stiff modes rule the phonons' mean energy, so the Huang–Rhys factor is a lower bound. This isn't the light of a transition within Ru's own d or f shells, which wasn't calculated. This hybrid's light, as it's calculated here, wasn't checked against measurement.", "Where Ru has a partly filled d or f shell, its levels are less sure, since its starting structures and spins come from semilocal functionals, and a hybrid too can misplace such a shell.", "HSE06 often makes so wide a gap too narrow, by a few tenths of an eV or, in the widest, by over 2 eV, so levels may lie further from one edge or both than is given, and one just inside the true gap may be missed."], "on DD-RSH-CAM": ["Our DFT code then relaxed the perfect cell and nine of the defect's structures in DD-RSH-CAM, on the same lattice. The perfect cell's atoms moved by up to 0.01 Å, which gained 0.00 eV, and the defect's structures were given the same moves beforehand. The valence-band top and the gap of 5.99 eV are DD-RSH-CAM's by our DFT code for the crystal's own cell, whose atoms were relaxed likewise, but on a k-mesh and with its symmetry kept. That hardly changed the gap. DD-RSH-CAM's share of exact exchange falls from 100% at short range to 23% at long range, which is the inverse of the crystal's electronic permittivity, and is half way between at 0.3 Å.", "At each structure's end our DFT code searched for a lower electronic state, with the net spin free. The atoms were held in that search, so it can miss a state that is lower only once they have moved. For the states that count it found none more than 0.03 eV lower.", "With r²SCAN, VASP also relaxed the states that are stable or nearly so in a larger supercell, of 128 atoms whose images lie 11.8 Å apart, and corrected them likewise. That changed their energies by −0.06 eV at +3, +0.01 eV at +2, +0.03 eV at +1, +0.06 eV at 0, +0.04 eV at −1, +0.14 eV at −2 and +0.28 eV at −3. DD-RSH-CAM wasn't run in that cell, and its energies at those charges are given the same changes. Any other charge takes the change of the nearest one that was repeated.", "As the Fermi level rises through the gap, the defect's charge goes from +3 to +2, then +1, then 0, then −1, then −2. (+3/+2) lies 0.37 eV above the valence-band top and 5.62 eV below the conduction-band bottom. (+2/+1) lies 1.17 eV above the valence-band top and 4.82 eV below the conduction-band bottom. (+1/0) lies 3.15 eV above the valence-band top and 2.84 eV below the conduction-band bottom. (0/−1) lies 3.61 eV above the valence-band top and 2.38 eV below the conduction-band bottom. (−1/−2) lies 4.99 eV above the valence-band top and 0.99 eV below the conduction-band bottom.", "Counting from the valence-band top, the study from r²SCAN's energies, in HSE06's gap of 5.2 eV, has (+3/+2) at 0.28 eV; (+2/+1) at 1.04 eV; (+1/0) at 2.88 eV; (0/−1) at 3.59 eV; (−1/−2) at 4.42 eV. That puts (+3/+2) 4.95 eV, (+2/+1) 4.19 eV, (+1/0) 2.35 eV, (0/−1) 1.64 eV and (−1/−2) 0.80 eV below HSE06's conduction-band bottom.", "At a charge of −1, with four unpaired electrons and 76% of the atoms' spin on one Ru, it has 4 N at 2.14 Å, where Al had 4 N at 1.89 Å. At a charge of 0, with one unpaired electron and 72% of the atoms' spin on one Ru, it has 4 N at 2.01 to 2.06 Å, where Al had 4 N at 1.89 Å. At a charge of −2, with three unpaired electrons and 77% of the atoms' spin on one Ru, it has 4 N at 2.22 Å, where Al had 4 N at 1.89 Å. At a charge of +1, it has 4 N at 1.92 to 2.00 Å, where Al had 4 N at 1.89 Å. At a charge of +2, with one unpaired electron and 70% of the atoms' spin on one Ru, it has 4 N at 1.85 to 1.94 Å, where Al had 4 N at 1.89 Å.", "The defect's own relaxation in DD-RSH-CAM gained 0.12 eV at +3, 0.09 eV at +2, 0.08 eV at +1, 0.05 eV at 0, 0.04 eV at −1, 0.07 eV at −2, 0.05 eV at −3 and 0.06 eV at −4.", "At a charge of 0 the defect can capture a hole from the valence-band top, which frees 3.15 eV. The atoms then move, by 1.3 amu^½ Å in mass-weighted distance, and give 0.79 eV to phonons, so the emission peaks at 2.36 eV. Of that relaxation, 0.22 eV is the correction for the cell's size, mostly for the ions' polarisation beyond it. The motion and its forces are only those within the cell. By the forces that set off that motion, the phonons' mean energy is 82 meV, and so the Huang–Rhys factor is 9.6. That makes the band 0.60 eV wide at half its height in the cold, and 0.62 eV at 300 K. The two states' parabolas cross 1.8 eV up, which is the classical barrier to capture without light. Any error in DD-RSH-CAM's gap passes into these energies. Stiff modes rule the phonons' mean energy, so the Huang–Rhys factor is a lower bound. This isn't the light of a transition within Ru's own d or f shells, which wasn't calculated. This hybrid's light, as it's calculated here, wasn't checked against measurement.", "Where Ru has a partly filled d or f shell, its levels are less sure, since its starting structures and spins come from semilocal functionals, and a hybrid too can misplace such a shell."]}, "run_times": ["HSE06 single point, with a search for lower states, in our DFT code, 2 runs (64 atoms): 99 to 275 s each on 8 vCPUs (AMD EPYC, Intel Xeon).", "HSE06 relaxation, with a search for lower states, in our DFT code, 11 runs (64 atoms): 53 to 1,458 s each on 8 vCPUs (AMD EPYC, Intel Xeon).", "HSE06 band edges of the host in our DFT code (16 atoms): 16 s on 16 vCPUs (AMD EPYC).", "HSE06 relaxation of the host's own cell in our DFT code (16 atoms): 155 s on 8 vCPUs (Intel Xeon).", "HSE06 band edges of the host in our DFT code (16 atoms): 84 s on 8 vCPUs (Intel Xeon).", "DD-RSH-CAM single point, with a search for lower states, in our DFT code, 2 runs (64 atoms): 124 to 165 s each on 8 vCPUs (AMD EPYC).", "DD-RSH-CAM relaxation, with a search for lower states, in our DFT code, 10 runs (64 atoms): 70 to 1,937 s each on 8 vCPUs (AMD EPYC, Intel Xeon).", "DD-RSH-CAM band edges of the host in our DFT code (16 atoms): 28 s on 16 vCPUs (AMD EPYC).", "DD-RSH-CAM relaxation of the host's own cell in our DFT code (16 atoms): 94 s on 8 vCPUs (AMD EPYC).", "DD-RSH-CAM band edges of the host in our DFT code (16 atoms): 79 s on 8 vCPUs (AMD EPYC).", "HSE06 single point of a reference in our DFT code, 2 runs (1 to 2 atoms): 12 to 31 s each on 8 vCPUs (AMD EPYC).", "r²SCAN single point, with a search for lower states, in our DFT code, 7 runs (64 atoms): 20 to 171 s each on 8 vCPUs (AMD EPYC, Intel Xeon).", "r²SCAN single point of a reference in our DFT code, 2 runs (1 to 2 atoms): 3 to 7 s each on 8 vCPUs (AMD EPYC).", "G₀W₀ of the host in our DFT code (16 atoms): 24 s on 16 vCPUs (AMD EPYC).", "G₀W₀ of a doped supercell in our DFT code (64 atoms): 34 s on 16 vCPUs (Intel Xeon)."]}